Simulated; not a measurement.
{"formula": "Mg2FeNbO6", "space_group": "R3", "property": "magnetic ground state among collinear orders", "method": {"name": "r²SCAN+U (U = 2.5 eV on Fe)", "program": "dft", "known_error": "On oxides and halides with a U in our tests, it told rightly whether a magnet has a net moment or is an antiferromagnet in 158 of 184, missed measured ordered moments by 0.3 μB on average, and gave an order to 10 of 11 that really have none. Its competing phases and elements may have used one too. Put on one zero, their energies agreed within 0.13 meV per atom in nine of ten, but about one magnetic run in fifty ended in another state."}, "notes": ["The moments are spins alone, and a site's is that within a sphere whose radius is about 0.4 of its atom's shortest bond.", "A label such as O1 counts that element's sites, in the structure's order.", "In our tests on oxides, the gap in r²SCAN with a U missed measured ones by 0.5 eV on average, and was about as often too wide as too narrow."], "caution": "Some of these results are doubtful; see the notes after them.", "structure": {"cell": {"a": 5.14, "c": 13.893}, "sites": [["Mg", "3a", 0, 0, 0], ["Mg", "3a", 0, 0, 0.4965], ["Fe", "3a", 0, 0, 0.7126], ["Nb", "3a", 0, 0, 0.2086], ["O", "9b", 0.0366, 0.3481, 0.2705], ["O", "9b", 0.0411, 0.6827, 0.7724]], "relaxed_in": "r²SCAN+U (U = 2.5 eV on Fe)", "starting_structure": "a calculated one from the Alexandria database"}, "values": {"magnetic_order": "antiferromagnetic", "kind_of_order_is_decided_in_this_method": true, "net_moment_μB_per_formula_unit": 0.0, "site_moments_μB": {"Fe": [3.92, -3.92], "O1": [0.04, -0.04], "O2": [0.13, -0.13]}, "list_of_orders": [{"order": "the ground state's order (spins opposed in none of the Fe–Fe pairs at 5.14 Å and all at 5.50 Å)", "energy_meV_per_magnetic_atom": -6.8}, {"order": "spins opposed in 2/3 of the Fe–Fe pairs at 5.14 Å and 1/3 at 5.50 Å", "energy_meV_per_magnetic_atom": -5.3}, {"order": "spins opposed in 2/3 of the Fe–Fe pairs at 5.14 Å and 2/3 at 5.50 Å", "energy_meV_per_magnetic_atom": -3.5}, {"order": "parallel spins", "energy_meV_per_magnetic_atom": 0}]}, "ground_state": {"method": "r²SCAN+U", "program": "dft", "energy_above_hull_meV_per_atom": 33}, "notes_on_the_results": {"notes": ["By their coarse meshes of k-points, the list's energies can be several meV off.", "Spins are parallel out to 5.14 Å, and opposed in all of the Fe–Fe pairs at 5.50 Å and in all at 7.53 Å. The spins form alternating (001) layers, 4.6 Å apart.", "This is the lowest state found from five collinear starts. The list's distances and energies, per Fe, are from rougher runs with fewer k-points, on the structure relaxed from parallel spins. With the full k-points, and relaxed only where that promised a gain, this state lies 6.8 meV per Fe below parallel spins. Relaxing this order promised next to no gain, so its structure is the one to which the parallel start relaxed. The list leaves out the state without moments, which lies at +3116."]}}